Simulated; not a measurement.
{"formula": "ScSbTe3", "space_group": "Pnma", "property": "point defect", "of": {"defect": "Sn on Sb's site"}, "method": {"name": "DD-RSH-CAM supercell at one k-point, with the atoms held where r²SCAN+rVV10 left them after a search in PBEsol, and corrected for its size", "program": "VASP 6.6.1, with our DFT code for the band gap and the permittivities, and pydefect 0.10.1 for the correction", "known_error": "Seventeen donors' levels were 0.19 eV from measured ones on average, but the six deeper than 0.1 eV were 0.4 off and the worst 1.7."}, "notes": ["Charges from +1 to −1 were calculated, in a supercell of 60 atoms whose images lie 10.5 Å apart. There, at one mean-value k-point, away from Γ, VASP relaxed eight defect structures with PBEsol, and then, with r²SCAN+rVV10, the best at each charge that the defect held. A relaxation stops, often at its first step in the second functional, once it is predicted to gain under 4 meV more in the first or 8 meV in the second, and that gain is counted. One that runs out of steps may have up to 50 meV left. The size correction (after Kumagai and Oba) uses a static permittivity of 19 to 35 by axis.", "Only the nearest neighbours are listed, so longer bonds may be left out.", "A shallow level's depth isn't the hybrid's own, since the model takes its mass and permittivity from the study in r²SCAN.", "The remaining notes are on the crystal's structure and ground state.", "Without spin–orbit coupling, a narrow gap in r²SCAN+rVV10 of a compound of Sb, Te, Hg or Tl can be too wide as well as too narrow.", "With spin–orbit coupling a gap in r²SCAN+rVV10 is usually too narrow, so it needn't be nearer the real one than the gap without."], "caution": "Some of these results are doubtful; see the notes after them.", "values": {"host_band_gap_eV": 1.17, "stable_charges": [0, -1], "transition_levels": [{"charges": "0/-1", "above_valence_band_eV": 0.01, "below_conduction_band_eV": 1.15, "kind": "shallow acceptor"}]}, "structure": {"cell": {"a": 10.54, "b": 4.187, "c": 14.708}, "sites": [["Sc", "4c", 0.1518, 0.25, 0.0357], ["Sb", "4c", 0.047, 0.25, 0.6447], ["Te", "4c", 0.1666, 0.25, 0.4688], ["Te", "4c", 0.2885, 0.25, 0.2102], ["Te", "4c", 0.4944, 0.25, 0.6212]], "relaxed_in": "r²SCAN+rVV10", "starting_structure": "a calculated one from the Alexandria database"}, "ground_state": {"method": "r²SCAN+rVV10", "program": "our DFT code", "energy_above_hull_meV_per_atom": 21, "magnetic_order": "none"}, "notes_on_the_results": {"notes": ["VASP then ran DD-RSH-CAM on two of the defect's structures and on the perfect cell, with the atoms held. Those are the states that were stable in r²SCAN or might become so, and the hybrid hasn't tested any other charge. The valence-band top is the perfect cell's highest level, moved by r²SCAN's step from its k-point to the true top, and the gap of 1.2 eV is DD-RSH-CAM's by our DFT code. These values leave out spin–orbit coupling, which narrows the ground state's gap by 0.16 eV. DD-RSH-CAM's share of exact exchange falls from 100% at short range to 8% at long range, which is the inverse of the crystal's electronic permittivity, and is half way between at 0.4 Å.", "As the Fermi level rises through the gap, the defect's charge goes from 0 to −1. (0/−1) is shallow: no deeper state of its hole was found, and a hydrogen-like model with a calculated band mass of 0.67 free-electron masses binds it by roughly 0.013 eV. No positive state was found to be stable in the gap.", "Counting from the valence-band top, the study from r²SCAN+rVV10's energies, in HSE06's gap of 1.2 eV, has (0/−1) shallow, about 0.013 eV from the valence-band top by a hydrogen-like model.", "At a charge of −1, it has 6 Te at 2.98 to 3.48 Å, where Sb had 6 Te at 2.88 to 3.50 Å.", "In DD-RSH-CAM some of the charge is in a band at a charge of 0, so that state is left out.", "These further numbers aren't settled. A state at a charge of 0 isn't counted, since some of the charge is in a band. If it is counted, then by DD-RSH-CAM's own states, at 0 and −1, (0/−1) lies 0.22 eV above the valence-band top. The energy of so spread a hole depends on the cell. At its one k-point, the perfect crystal's highest filled level lies 0.11 eV below the valence-band top, and the hole gains up to 0.12 eV by exchange with itself.", "The remaining notes are on the crystal's structure and ground state.", "The ground state's band edges weren't searched for again with spin–orbit coupling, so its gap with that may be too wide."]}, "run_times": {"this_property": ["Our DFT code, r²SCAN DFPT permittivity and Born charges with their ground state (20 atoms, 48 k-points, 180-point k-mesh for the density and further k-points of its own for the field's response): 9.1 min on 16 vCPUs (AMD EPYC).", "Our DFT code, RPA@r²SCAN dielectric matrix at one q-point with its ground state (20 atoms, 2 k-points, 2,707 empty bands, 100 eV screening cutoff): 2.9 min on 16 vCPUs (AMD EPYC).", "Our DFT code, DD-RSH-CAM single point (20 atoms, 24 k-points): 6.6 min on 32 vCPUs (AMD EPYC).", "Our DFT code, DD-RSH-CAM's screened stand-in single point with band energies (20 atoms, 24 k-points, bands at 5 k-points): 9.0 min on 32 vCPUs (AMD EPYC).", "Our DFT code, r²SCAN single point, 2 runs (20 atoms): 11 s (16 k-points) and 35 s (60 k-points) on 4 vCPUs.", "Our DFT code, r²SCAN single point with band energies, 2 runs (20 atoms, 48 k-points): 9 s (bands at 12 k-points) and 27 s (bands at 75 k-points) on 16 vCPUs (AMD EPYC).", "Our DFT code, r²SCAN single point with band energies (20 atoms, 32 k-points, bands at 4 k-points): 28 s on 4 vCPUs (Intel Xeon 6975P-C).", "Our DFT code, HSE06 single point with band energies (20 atoms, 24 k-points, bands at 5 k-points): 6.2 min on 32 vCPUs (AMD EPYC).", "Our DFT code, r²SCAN DFPT Γ-point phonons, permittivity and Born charges with their ground state (20 atoms, 48 k-points, 180-point k-mesh for the density and further k-points of its own for the field's response): 19 s on one H100 GPU.", "Our DFT code, r²SCAN DFPT Γ-point phonons with their ground state (20 atoms, 144 k-points): 6.0 min on 16 vCPUs (AMD EPYC).", "pydefect, finite-size charge corrections, 8 runs: 2 to 3 s each on 4 vCPUs (AMD EPYC), summing to 23 s.", "Its runs, timed or not, include those on the perfect crystal, and the semilocal search for the defect's structures."]}}